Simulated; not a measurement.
{"formula": "CsYSnBr6", "space_group": "P312", "property": "Mössbauer parameters", "of": {"nucleus": "119Sn"}, "method": {"name": "r²SCAN+rVV10", "program": "dft", "known_error": "In our tests its isomer shifts missed 27 measured ones by 0.12 mm/s on average, and its splittings were typically a quarter off, and too large for tin(II)."}, "notes": ["The parameters are for atoms at rest. Velocities are for the γ ray of 23.87 keV. The splitting has the sign of eQVzz, for the excited level's tabulated quadrupole moment Q of −132 mb (Stone, IAEA, INDC(NDS)-0833, 2021).", "The isomer shift is against CaSnO₃ or SnO₂, from the density at the nucleus by a straight line that is fitted to the measured shifts of 27 sites. How well it ranks similar crystals hasn't been tested.", "Spin–orbit coupling is left out, which can move the gradients at and beside Sn. In our tests it moved some heavy elements' by next to nothing, and Bi's in Bi₂Se₃ by over half.", "The remaining notes are on the crystal's structure and ground state.", "The gap of a halide in r²SCAN+rVV10 is typically 25 to 35% too narrow, by our tests.", "With spin–orbit coupling a gap in r²SCAN+rVV10 is usually too narrow, so it needn't be nearer the real one than the gap without."], "structure": {"cell": {"a": 7.557, "c": 7.457}, "sites": [["Cs", "1a", 0, 0, 0], ["Y", "1d", "1/3", "2/3", 0.5], ["Sn", "1f", "2/3", "1/3", 0.5], ["Br", "6l", 0.0166, 0.3896, 0.2779]], "relaxed_in": "r²SCAN+rVV10", "starting_structure": "a calculated one from the Alexandria database"}, "values": {"sites": {"Sn": {"isomer_shift_mm_per_s": 4.24, "quadrupole_splitting_mm_per_s": -0.01, "Vzz_1e21_V_per_m2": 0.13, "asymmetry": 0, "Vzz_axis": "along c"}}}, "ground_state": {"method": "r²SCAN+rVV10", "program": "dft", "energy_above_hull_meV_per_atom": 49, "magnetic_order": "none"}, "notes_on_the_results": {"notes": ["By Löwdin's projections, Sn's valence shell holds 1.96 s and 1.42 p electrons, of which the p orbital along the axis of Vzz holds 0.47 electrons, and the two across it 0.47 each on average. These counts move charge from anions to cations, so they compare only between sites with like neighbours, and to about 0.03 electron. In our tests an imbalance of under 0.2 electron followed the gradient poorly. In a few test crystals an s electron was worth about +3.6 mm/s of shift, and a p electron −0.4."]}, "run_times": {"this_property": ["r²SCAN+rVV10 single point with electric field gradients (9 atoms, 5×5×5 k-mesh): 27 s on 4 vCPUs (Intel Xeon).", "r²SCAN+rVV10 single point (9 atoms, 5×5×5 k-mesh): 34 s on 4 vCPUs (Intel Xeon).", "Together these used 4.1 vCPU-minutes."]}}